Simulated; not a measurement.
{"formula": "YPtSb", "space_group": "F-43m", "property": "a calculation that gave no result", "of": "the paramagnet's gap, local moments and mass enhancement, from its d electrons' repulsion", "method": {"name": "DFT+DMFT, starting from the crystal as relaxed in r²SCAN", "program": "Quantum ESPRESSO 7.5", "settings": {"double_counting": "fixed", "kelvin": 600, "anion_u": true}, "in_general": "Dynamical mean-field theory solves open d shells' density–density repulsion by quantum Monte Carlo, without magnetic order, spin–orbit coupling or correlations between atoms. It starts from DFT, with a fixed U lowering anions' p levels. U is from linear response (±0.5 eV), and J 70% of the atom's. Gaps are mostly within 1 eV of measurement (Fe₂O₃'s is nearly doubled), γ within about threefold. Some Mott insulators stay metallic. Its bands are r²SCAN's, or PBEsol's if that loop fails, lets a d count run away or loses a high spin. In our tests its gaps on r²SCAN's and PBEsol's bands differed by up to about 0.8 eV, either way. On r²SCAN's its γ was lower in 9 of 10 metals, typically by 15%, and so further below measurement in 8. On r²SCAN's bands over a third of the high-spin oxides of Mn, Fe and Co didn't settle, and so got no values. On PBEsol's, the fluoride MnF₂'s gap is 2 to 4 eV too narrow. Quantum ESPRESSO gives the bands and U. TRIQS gives the orbitals and lattice sums, and w2dynamics the Monte Carlo, which TRIQS repeats. Our own scripts run the loop, fit the self-energy, and derive gaps, masses and γ."}, "notes": ["Its times may leave out other runs that it had begun."], "structure": {"cell": {"a": 6.585}, "sites": [["Y", "4a", 0, 0, 0], ["Pt", "4c", 0.25, 0.25, 0.25], ["Sb", "4b", 0.5, 0.5, 0.5]], "relaxed_in": "r²SCAN", "starting_structure": "a measured one from the Crystallography Open Database"}, "notes_on_the_results": {"notes": ["In PBEsol without spin, the d shell of Pt has under 0.25 states in the nearest 1.5 eV of the filled bands or of the empty ones. That is this method's cut-off, so it finds no open shell to correlate."]}, "run_times": {"this_calculation": ["Quantum ESPRESSO, PBEsol ground state with its orbital projections (3 atoms): 6 s on 16 vCPUs (AMD EPYC)."]}}